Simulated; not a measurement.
{"formula": "BiTaO4", "space_group": "Pnna", "property": "the gap and the moments in a hybrid functional", "method": {"name": "a hybrid functional, starting from the crystal as relaxed in r²SCAN", "program": "dft", "settings": {"hybrid": "B3LYP"}, "run_in": "B3LYP", "as_run": ["The DFT code calculated the crystal as relaxed in r²SCAN, with no atom moved, in B3LYP, which has 20% exact exchange at every range, with parameters fitted to molecules."], "in_general": "Bands and any moments are made self-consistent in the hybrid from the ground state's magnetic order, with atoms held and without spin–orbit coupling. The less a crystal screens, the more exact exchange it needs. In our tests against 125 nonmagnetic solids' measured gaps, HSE06 was mostly nearer where PBE0 gave under 5 eV, which averaged 0.5 too wide. PBE0 was nearer above. Beyond 6.5 eV both fell short. The DFT code gives the levels and the moments, and our own scripts find the band edges among them.", "caveats": ["Spin–orbit coupling, which is left out, may narrow this gap. In our tests on 266 insulators with bismuth, pooled over methods from PBE and r²SCAN to hybrids and G₀W₀, it took 0.45 eV off the gap in the median, and up to 1.7."]}, "notes": ["The DFT code calculated the crystal as relaxed in r²SCAN, with no atom moved, in B3LYP, which has 20% exact exchange at every range, with parameters fitted to molecules."], "structure": {"cell": {"a": 5.66, "b": 11.8, "c": 4.984}, "sites": [["Bi", "4c", 0.25, 0, 0.2209], ["Ta", "4d", 0.6363, 0.25, 0.25], ["O", "8e", 0.0848, 0.0977, 0.9123], ["O", "8e", 0.1435, 0.6959, 0.0059]], "relaxed_in": "r²SCAN", "starting_structure": "a measured one from the Crystallography Open Database"}, "values": {"band_gap_by_B3LYP_in_eV": 4.82}, "notes_on_the_results": {"notes": ["Band gap (B3LYP): 4.82 eV, indirect, from Γ to a point near k = (0.19, 0, 0). At their nearest, the two edges' k-points lie 0.21 Å⁻¹ apart. The least direct gap is 4.85 eV, at Γ. Spin–orbit coupling, which is left out, may narrow this gap. In our tests on 266 insulators with bismuth, pooled over methods from PBE and r²SCAN to hybrids and G₀W₀, it took 0.45 eV off the gap in the median, and up to 1.7. r²SCAN's own gap is 3.54 eV, and its least direct gap is 3.57 eV. Here k is in the reciprocal axes of the conventional cell."]}, "run_times": {"this_calculation": ["B3LYP single point with band energies (24 atoms, 18 k-points, bands at 7 k-points): 2.6 min on 16 vCPUs (AMD EPYC)."]}}